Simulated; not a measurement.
{"formula": "TlPbPuBr6", "space_group": "P-31c", "property": "magnetic ground state among collinear orders", "method": {"name": "r²SCAN+rVV10", "program": "dft", "known_error": "On compounds of Ce, Yb and the actinides in our tests, it told rightly whether a magnet has a net moment or is an antiferromagnet in 29 of 41, and gave moments to 30 of 43 that have no magnetic order."}, "notes": ["The moments are spins alone, and a site's is that within a sphere whose radius is about 0.4 of its atom's shortest bond.", "The values with spin–orbit coupling rest on a further run, with no atom moved and the spins started along c. All the others leave it out. A small change in an actinide's spin doesn't show that the coupling matters little.", "A partly filled 5f shell has several states in r²SCAN, and a calculation can end in one that is up to 0.1 eV per atom above the lowest, with another gap and another ranking of the magnetic orders.", "The moments on plutonium are the spins alone, without the orbital moment, which opposes the spin and is usually as large or larger. The real moments on plutonium, and their order, may be quite different, or they may vanish. With five 5f electrons plutonium's real moment is about 1 μB at most, and with six it is zero, so a larger spin here doesn't mean a larger real moment.", "r²SCAN puts the filled 5f levels of plutonium too high and the empty ones too low, so the real gap may be much wider than r²SCAN's, as it was by 1.5 to 2 eV in our tests of three dioxides.", "With spin–orbit coupling a gap in r²SCAN+rVV10 is usually too narrow, so it needn't be nearer the real one than the gap without."], "caution": "Some of these results are doubtful; see the notes after them.", "values": {"magnetic_order": "antiferromagnetic", "kind_of_order_is_decided_in_this_method": true, "net_moment_μB_per_formula_unit": 0.0, "site_moments_μB": {"Pu": [4.8, -4.8]}, "with_spin_orbit": {"sizes_of_spin_moments_μB": {"Pu": 4.64}}, "without_it_on_the_same_k_points": {"sizes_of_spin_moments_μB": {"Pu": 4.8}}, "list_of_orders_from_another_structure_or_filling": [{"order": "the ground state's order (spins opposed in 2/3 of the Pu–Pu pairs at 7.56 Å and 1/3 at 8.15 Å)", "energy_meV_per_magnetic_atom": -37}, {"order": "spins opposed in 2/3 of the Pu–Pu pairs at 7.56 Å and 2/3 at 8.15 Å", "energy_meV_per_magnetic_atom": -37}, {"order": "spins opposed in 2/3 of the Pu–Pu pairs at 7.56 Å and half at 8.15 Å", "energy_meV_per_magnetic_atom": -36}, {"order": "parallel spins", "energy_meV_per_magnetic_atom": 0}]}, "structure": {"cell": {"a": 7.649, "c": 13.436}, "sites": [["Tl", "2b", 0, 0, 0], ["Pb", "2c", "1/3", "2/3", 0.25], ["Pu", "2d", "2/3", "1/3", 0.25], ["Br", "12i", 0.0141, 0.3715, 0.6269]], "relaxed_in": "r²SCAN+rVV10", "starting_structure": "a calculated one from the Alexandria database"}, "ground_state": {"method": "r²SCAN+rVV10", "program": "dft", "energy_above_hull_meV_per_atom": 56}, "notes_on_the_results": {"notes": ["By their coarse meshes of k-points, the list's energies can be several meV off.", "Spins are opposed in 2/3 of the Pu–Pu pairs at 7.65 Å and in 1/3 at 8.04 Å. The spins form (100) layers 2.2 to 4.4 Å apart, two up and two down. With its spins parallel, the net moment is 5.00 μB per formula unit, which counts the spin outside the spheres too.", "This is the lowest state found from six collinear starts. The list's distances and energies, per Pu, are from rougher runs with fewer k-points, on the structure to which parallel spins first relaxed. With the two compared states relaxed and with the full k-points, this state lies 13.9 meV per Pu below parallel spins. The list leaves out further states, from +0.1 up.", "Parallel spins gain 38 meV per Pu by a distortion that changes the crystal's symmetry, to which an opposed order led, and the comparison allows for that. Much of that gain may come from another filling of the f orbitals, and not from the atoms' moves.", "In its magnetic order, a distortion shifts atoms by up to 0.02 Å, which is averaged out in the structure that is given. Before that averaging, Pu has 6 Br (4 at 2.87 and 2 at 2.89 Å).", "The list is from before parallel spins gained 38 meV per Pu, so its differences hold much of that gain, and aren't couplings of the spins.", "The ground state's band edges weren't searched for again with spin–orbit coupling, so its gap with that may be too wide."]}}